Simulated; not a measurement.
{"formula": "C14H8F16I2N2", "space_group": "P-1", "property": "refractive index and optical absorption", "method": {"name": "r²SCAN+rVV10 by independent particles, moved to HSE06's gap, without excitons, local fields, phonons or spin–orbit coupling", "program": "dft", "known_error": "In our tests on three crystals of molecules or rare-gas atoms the refractive index was 6 to 9% too high, partly because their relaxed cells are denser than the measured ones."}, "notes": ["Local fields, which are strong in a molecule or a molecular ion, would lower the index most along its bonds, and can halve the birefringence. If p, d or f levels of I form a band edge, spin–orbit coupling mixes them, which can brighten a weak or forbidden transition, though not one that parity forbids, and can shrink the spread between polarisations.", "The onsets rest on HSE06's gap, which is too narrow in such crystals, and leave out excitons, which lower a real edge and so take back much of that error, or reverse it. In our two tests, that gap lay 0.3 and 0.4 eV above the measured edge of absorption.", "Coordinates of k are in the reciprocal axes of the conventional cell.", "The remaining notes are on the crystal's structure and ground state.", "In a crystal of molecules, the gap in r²SCAN+rVV10 was typically 35 to 45% narrower than by G₀W₀ in our tests.", "With spin–orbit coupling a gap in r²SCAN+rVV10 is usually too narrow, so it needn't be nearer the real one than the gap without."], "caution": "Some of these results are doubtful; see the notes after them.", "values": {"refractive_index_at_long_wavelengths": 1.59, "electronic_permittivity": 2.54, "refractive_index_at_589_nm": 1.61, "refractive_index_at_589_nm_by_polarisation": {"at 40° from a": 1.54, "at 21° from c": 1.55, "at 30° from b": 1.74}, "birefringence_at_long_wavelengths": 0.189, "birefringence_at_589_nm": 0.206, "abbe_number": 45, "onset_of_direct_absorption_at_1_per_μm_eV": 5.56, "onset_above_band_gap_eV": 0.08, "onset_of_direct_absorption_at_10_per_μm_eV": 6.33, "direct_absorption_at_589_nm_per_μm": 0, "efficiency_of_an_ideal_solar_cell_0.5_μm_thick_by_direct_absorption_percent": 0.0}, "structure": {"cell": {"a": 5.214, "b": 7.39, "c": 14.3, "alpha": 93.05, "beta": 96.12, "gamma": 111.04}, "sites": [["C", "2i", 0.0209, 0.4332, 0.4598], ["C", "2i", 0.0586, 0.2407, 0.0748], ["C", "2i", 0.0866, 0.9364, 0.9982], ["C", "2i", 0.1055, 0.6396, 0.9149], ["C", "2i", 0.2028, 0.8916, 0.6498], ["C", "2i", 0.2546, 0.7293, 0.5885], ["C", "2i", 0.4575, 0.0183, 0.7215], ["H", "2i", 0.1021, 0.1942, 0.144], ["H", "2i", 0.1181, 0.8862, 0.0676], ["H", "2i", 0.2576, 0.3321, 0.0546], ["H", "2i", 0.2908, 0.0216, 0.9798], ["N", "2i", 0.2404, 0.5467, 0.9074], ["I", "2i", 0.3825, 0.2569, 0.7934], ["F", "2i", 0.0104, 0.193, 0.3015], ["F", "2i", 0.1338, 0.0074, 0.5911], ["F", "2i", 0.1358, 0.5429, 0.3923], ["F", "2i", 0.1941, 0.3495, 0.497], ["F", "2i", 0.3214, 0.9158, 0.3247], ["F", "2i", 0.3945, 0.6438, 0.6435], ["F", "2i", 0.4104, 0.8152, 0.5229], ["F", "2i", 0.4908, 0.0935, 0.2131]], "relaxed_in": "r²SCAN+rVV10", "starting_structure": "a measured one from the Crystallography Open Database"}, "ground_state": {"method": "r²SCAN+rVV10", "program": "dft", "energy_above_hull_meV_per_atom": 295, "magnetic_order": "none"}, "notes_on_the_results": {"notes": ["Every transition is moved up by 0.92 eV, which makes the least direct gap 5.50 eV, as in HSE06. The band gap in HSE06 is 5.48 eV, and without phonons nothing is absorbed between the two.", "The transition across r²SCAN+rVV10's least direct gap, at the zone-boundary point k = (−0.5, 0.5, 0.5), is weak: its Kane energy 2|p|²/m is 0.02 eV, as a mean over polarisations. The first transition at that point whose mean Kane energy is 1 eV or more lies 0.86 eV higher.", "Some polarisation reaches 1 per μm at 5.52 eV, and at 5.80 eV all of them do, a spread of 0.28 eV. The first polarisation lies at 40° from b and the last at 44° from a, 88° apart.", "Up to 13 eV, the mean ε₂, smoothed by 0.1 eV, has 6 peaks, of which the lowest in energy and the most prominent are 2.8 at 6.4 eV, 3.0 at 7.0 eV, 2.5 at 9.4 eV and 2.0 at 12.2 eV.", "Spin–orbit coupling, which is left out, narrows the least direct gap by 0.22 eV, and may move the onsets by as much."]}, "run_times": {"this_property": ["HSE06 single point with band energies (42 atoms, 16 k-points, bands at 5 k-points): 24 s on 32 vCPUs (Intel Xeon).", "r²SCAN+rVV10 single point with independent-particle optics (42 atoms, 40 k-points, 20-point k-mesh for the optics, 225 bands, k·p interpolation between the k-points): 53 s on 16 vCPUs (Intel Xeon).", "r²SCAN+rVV10 single point with independent-particle optics (42 atoms, 40 k-points, 1 k-point for the optics, 74 empty bands): 63 s on 16 vCPUs (Intel Xeon).", "Together these used 44 vCPU-minutes."]}}